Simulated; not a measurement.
{"material": "monolayer SnSe on CuZn(110)", "family": "contacts to monolayer semiconductors", "design": {"channel": "SnSe", "contact": "CuZn", "face": null}, "system": "monolayer SnSe on CuZn(110)", "channel": "SnSe", "contact": "CuZn", "contact_structure": "B2", "contact_face": "(110)", "method": "One unstrained sheet on a slab of the contact, relaxed in r²SCAN+rVV10 by our DFT code, with 0.1 eV of Gaussian smearing, from a structure that the learned potential PET-MAD had chosen and relaxed. The free sheet's HSE06 band edges, with spin–orbit shifts from r²SCAN in VASP, are placed by the electrostatic potential at the sheet's innermost atoms. The values are the cells' weighted mean.", "check_against_measurements": {"summary": "Against published spectra of 18 monolayers on clean conductors (such as those of Bruix et al.), hole barriers were 0.20 eV off (root mean square, and 0.64 at worst), and the change from one channel to another 0.13 eV off, while three monolayer transistors' electron barriers (Xing et al. and Liu et al.) were 0.16 to 0.63 eV under the calculated ones. The change from one contact to another is much less sure: in those spectra it was 0.23 eV off, no better than predicting no change (0.20), and in devices, mostly of thicker flakes that were calculated as one sheet, it was 0.34 eV off against 0.42, a gain that rests on one laboratory's series, with only 5 of 14 large calculated changes measured at half their size or more. One more measured contact gave no result, as its relaxation didn't settle. A later comparison, with one spectrum each of MoSSe, WSSe, PtTe₂, phosphorene, arsenene and PbI₂ (such as that of Sakano et al.), was worse: their hole barriers were 0.38 eV off (0.73 for phosphorene), and a change of channel 0.41 eV, against 0.73 for predicting none. Beyond those, only the dichalcogenides of Mo and W, PtSe₂, InSe and GaSe were compared. The other properties, the metallic compounds and most of the other contacts weren't.", "properties": {"electron barrier": {"bar": "missed, with an error of 0.23 eV in a change of contact in spectra, against 0.20 for predicting no change, though it met the bar in devices and, over all the spectra, for a change of channel", "least_change_taken_as_resolved": "0.45 eV"}, "hole barrier": {"bar": "missed, with an error of 0.23 eV in a change of contact in spectra, against 0.20 for predicting no change, though it met the bar in devices and, over all the spectra, for a change of channel", "least_change_taken_as_resolved": "0.45 eV"}}, "failed": {"a barrier's change between two contacts, against spectra": "an error in a change of 0.23 eV, against a bar of 0.40 and 0.20 for predicting no change, though it beat that against devices"}}, "limits": "This is an ideal, clean and static contact to an undoped sheet, unlike a metal that is evaporated straight onto one. The free sheet's edges are moved rigidly, which leaves out the contact's screening of the gap and the mixing of their states. Barriers read from transistors can be far lower. Only pure Fe, Co and Ni have spin, and no charge density wave is looked for, though a contact's free top layer can relax into one. The sheet can shift one thin slab's work function by up to about 0.3 eV.", "caution": "Some of these results are doubtful; see the notes after them.", "definitions": "The electron barrier is the sheet's conduction edge less the Fermi level, and the hole barrier the Fermi level less its valence edge. The spacing is between the two facing planes of atoms. The work of separation parts the two without letting either relax.", "free_sheet": {"structure": "puckered", "lattice_A": [4.163, 4.5], "ionisation_energy_eV": 4.752, "electron_affinity_eV": 3.206}, "values": {"electron_barrier_eV": 0.719, "hole_barrier_eV": 0.826, "work_function_of_slab_underside_eV": 4.799, "vacuum_level_change_on_adding_sheet_eV": -0.535, "rigid_work_of_separation_J_per_m2": 0.967, "spacing_between_outer_planes_A": 2.583}, "cells": [{"contact_thickness": "5 planes", "contact_strains": [0.0325, 0.0131], "area_A2": 37.47, "weight": 0.5, "values": {"electron_barrier_eV": 0.725, "hole_barrier_eV": 0.82, "work_function_of_slab_underside_eV": 4.803, "vacuum_level_change_on_adding_sheet_eV": -0.543, "rigid_work_of_separation_J_per_m2": 0.938, "spacing_between_outer_planes_A": 2.603}, "largest_force_eV_per_A": 0.03, "structure_from_learned_potential": {"cell_A": [[4.163, 0.0, 0.0], [0.0, 9.0, 0.0], [0.0, 0.0, 27.846]], "symbols": ["Sn", "Sn", "Se", "Se", "Sn", "Sn", "Se", "Se", "Zn", "Zn", "Zn", "Cu", "Cu", "Cu", "Zn", "Zn", "Zn", "Cu", "Cu", "Cu", "Zn", "Zn", "Zn", "Cu", "Cu", "Cu", "Zn", "Zn", "Zn", "Cu", "Cu", "Cu", "Zn", "Zn", "Zn", "Cu", "Cu", "Cu"], "positions_A": [[6.269, 9.448, 17.643], [8.338, 11.576, 20.846], [6.26, 9.767, 20.506], [8.348, 11.924, 18.109], [6.267, 13.75, 17.683], [8.338, 16.181, 20.675], [6.262, 14.336, 20.37], [8.348, 16.538, 17.93], [0.012, -0.016, 15.129], [0.014, 2.982, 15.208], [0.012, 6.024, 15.175], [2.096, 1.457, 15.107], [2.095, 4.537, 15.07], [2.093, 7.503, 15.001], [2.082, 0.0, 13.084], [2.082, 3.0, 13.084], [2.082, 6.0, 13.084], [0.0, 1.5, 13.139], [0.0, 4.5, 13.139], [0.0, 7.5, 13.139], [0.0, 0.0, 11.102], [0.0, 3.0, 11.102], [0.0, 6.0, 11.102], [2.082, 1.5, 11.091], [2.082, 4.5, 11.091], [2.082, 7.5, 11.091], [2.082, 0.0, 9.085], [2.082, 3.0, 9.085], [2.082, 6.0, 9.085], [0.0, 1.5, 9.079], [0.0, 4.5, 9.079], [0.0, 7.5, 9.079], [0.0, 0.0, 7.0], [0.0, 3.0, 7.0], [0.0, 6.0, 7.0], [2.082, 1.5, 7.102], [2.082, 4.5, 7.102], [2.082, 7.5, 7.102]]}, "structure_after_dft": {"cell_A": [[4.163, 0.0, 0.0], [0.0, 9.0, 0.0], [0.0, 0.0, 27.846]], "symbols": ["Sn", "Sn", "Se", "Se", "Sn", "Sn", "Se", "Se", "Zn", "Zn", "Zn", "Cu", "Cu", "Cu", "Zn", "Zn", "Zn", "Cu", "Cu", "Cu", "Zn", "Zn", "Zn", "Cu", "Cu", "Cu", "Zn", "Zn", "Zn", "Cu", "Cu", "Cu", "Zn", "Zn", "Zn", "Cu", "Cu", "Cu"], "positions_A": [[6.26, 9.499, 17.68], [8.343, 11.573, 20.89], [6.261, 9.768, 20.585], [8.34, 11.933, 18.136], [6.257, 13.73, 17.728], [8.344, 16.203, 20.629], [6.262, 14.342, 20.385], [8.343, 16.566, 17.87], [0.006, -0.007, 15.118], [0.007, 2.982, 15.211], [0.007, 6.014, 15.135], [2.088, 1.457, 15.073], [2.089, 4.521, 15.079], [2.088, 7.512, 14.988], [2.082, 0.0, 13.069], [2.082, 3.0, 13.069], [2.082, 6.0, 13.069], [0.0, 1.5, 13.119], [0.0, 4.5, 13.119], [0.0, 7.5, 13.119], [0.0, 0.0, 11.097], [0.0, 3.0, 11.097], [0.0, 6.0, 11.097], [2.082, 1.5, 11.084], [2.082, 4.5, 11.084], [2.082, 7.5, 11.084], [2.082, 0.0, 9.098], [2.082, 3.0, 9.098], [2.082, 6.0, 9.098], [0.0, 1.5, 9.072], [0.0, 4.5, 9.072], [0.0, 7.5, 9.072], [0.0, 0.0, 6.989], [0.0, 3.0, 6.989], [0.0, 6.0, 6.989], [2.082, 1.5, 7.139], [2.082, 4.5, 7.139], [2.082, 7.5, 7.139]]}}, {"contact_thickness": "6 planes", "contact_strains": [0.0325, 0.0131], "area_A2": 37.47, "weight": 0.5, "values": {"electron_barrier_eV": 0.714, "hole_barrier_eV": 0.831, "work_function_of_slab_underside_eV": 4.794, "vacuum_level_change_on_adding_sheet_eV": -0.527, "rigid_work_of_separation_J_per_m2": 0.996, "spacing_between_outer_planes_A": 2.563}, "largest_force_eV_per_A": 0.012, "structure_from_learned_potential": {"cell_A": [[4.163, 0.0, 0.0], [0.0, 9.0, 0.0], [0.0, 0.0, 29.875]], "symbols": ["Sn", "Sn", "Se", "Se", "Sn", "Sn", "Se", "Se", "Zn", "Zn", "Zn", "Cu", "Cu", "Cu", "Zn", "Zn", "Zn", "Cu", "Cu", "Cu", "Zn", "Zn", "Zn", "Cu", "Cu", "Cu", "Zn", "Zn", "Zn", "Cu", "Cu", "Cu", "Zn", "Zn", "Zn", "Cu", "Cu", "Cu", "Zn", "Zn", "Zn", "Cu", "Cu", "Cu"], "positions_A": [[2.09, 0.43, 19.675], [4.164, 2.561, 22.875], [2.086, 0.752, 22.542], [4.166, 2.911, 20.135], [2.084, 4.74, 19.719], [4.161, 7.159, 22.714], [2.085, 5.315, 22.412], [4.169, 7.516, 19.964], [0.012, -0.017, 17.185], [0.01, 2.981, 17.261], [0.012, 6.026, 17.235], [2.092, 1.454, 17.132], [2.092, 4.54, 17.102], [2.094, 7.502, 17.023], [2.082, 0.0, 15.104], [2.082, 3.0, 15.104], [2.082, 6.0, 15.104], [0.0, 1.5, 15.204], [0.0, 4.5, 15.204], [0.0, 7.5, 15.204], [0.0, 0.0, 13.165], [0.0, 3.0, 13.165], [0.0, 6.0, 13.165], [2.082, 1.5, 13.101], [2.082, 4.5, 13.101], [2.082, 7.5, 13.101], [2.082, 0.0, 11.089], [2.082, 3.0, 11.089], [2.082, 6.0, 11.089], [0.0, 1.5, 11.142], [0.0, 4.5, 11.142], [0.0, 7.5, 11.142], [0.0, 0.0, 9.12], [0.0, 3.0, 9.12], [0.0, 6.0, 9.12], [2.082, 1.5, 9.07], [2.082, 4.5, 9.07], [2.082, 7.5, 9.07], [2.082, 0.0, 7.0], [2.082, 3.0, 7.0], [2.082, 6.0, 7.0], [0.0, 1.5, 7.13], [0.0, 4.5, 7.13], [0.0, 7.5, 7.13]]}, "structure_after_dft": {"cell_A": [[4.163, 0.0, 0.0], [0.0, 9.0, 0.0], [0.0, 0.0, 29.875]], "symbols": ["Sn", "Sn", "Se", "Se", "Sn", "Sn", "Se", "Se", "Zn", "Zn", "Zn", "Cu", "Cu", "Cu", "Zn", "Zn", "Zn", "Cu", "Cu", "Cu", "Zn", "Zn", "Zn", "Cu", "Cu", "Cu", "Zn", "Zn", "Zn", "Cu", "Cu", "Cu", "Zn", "Zn", "Zn", "Cu", "Cu", "Cu", "Zn", "Zn", "Zn", "Cu", "Cu", "Cu"], "positions_A": [[2.083, 0.573, 19.674], [4.164, 2.602, 22.927], [2.083, 0.806, 22.621], [4.164, 2.949, 20.171], [2.083, 4.733, 19.714], [4.165, 7.246, 22.571], [2.083, 5.402, 22.369], [4.164, 7.613, 19.786], [0.0, 0.013, 17.166], [0.001, 2.971, 17.269], [0.0, 6.004, 17.165], [2.082, 1.479, 17.091], [2.082, 4.499, 17.088], [2.082, 7.513, 17.006], [2.082, 0.0, 15.099], [2.082, 3.0, 15.099], [2.082, 6.0, 15.099], [0.0, 1.5, 15.178], [0.0, 4.5, 15.178], [0.0, 7.5, 15.178], [0.0, 0.0, 13.156], [0.0, 3.0, 13.156], [0.0, 6.0, 13.156], [2.082, 1.5, 13.11], [2.082, 4.5, 13.11], [2.082, 7.5, 13.11], [2.082, 0.0, 11.103], [2.082, 3.0, 11.103], [2.082, 6.0, 11.103], [0.0, 1.5, 11.147], [0.0, 4.5, 11.147], [0.0, 7.5, 11.147], [0.0, 0.0, 9.15], [0.0, 3.0, 9.15], [0.0, 6.0, 9.15], [2.082, 1.5, 9.084], [2.082, 4.5, 9.084], [2.082, 7.5, 9.084], [2.082, 0.0, 7.029], [2.082, 3.0, 7.029], [2.082, 6.0, 7.029], [0.0, 1.5, 7.193], [0.0, 4.5, 7.193], [0.0, 7.5, 7.193]]}}], "notes_on_the_results": {"known_limit": "For monolayer SnSe on CuZn(110), the barriers depend on where in the sheet its HSE06 edges are lined up. If r²SCAN+rVV10's potential is read at the face that is away from the contact, in place of the innermost atoms, the electron barrier is about 0.17 eV higher, and the hole barrier as much lower, which is 11% of the sheet's gap. Which reading is the better is untested here, so that is an uncertainty, and not a correction. Both come from the same runs of our DFT code, and differ because the contact doesn't shift the potential evenly through the sheet.", "notes": ["some of the sheet's atoms lie about a bond's length from the contact's, so mixed states may lie in its gap"]}, "run_times": ["starting structure from the learned potential PET-MAD, 2 runs (38 to 44 atoms): 29 to 32 s each on 16 vCPUs (AMD EPYC, Intel Xeon).", "r²SCAN+rVV10 relaxation in our DFT code, 2 runs (38 to 44 atoms): 193 to 336 s each on 16 vCPUs (AMD EPYC, Intel Xeon).", "r²SCAN+rVV10 single point in our DFT code, 2 runs (38 to 44 atoms): 96 to 295 s each on 16 vCPUs (AMD EPYC, Intel Xeon).", "r²SCAN+rVV10 single points on the whole and its two parts in our DFT code, 2 runs (38 to 44 atoms): 60 to 70 s each on 16 vCPUs (AMD EPYC)."]}